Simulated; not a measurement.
{"formula": "Zn2GeSiN4", "space_group": "I-4", "property": "doping limits", "method": {"name": "r²SCAN supercells of the charged native defects, at one k-point, corrected for their size, and set against HSE06's band edges", "program": "VASP 6.6.1, with our DFT code for the band edges and the permittivity, and pydefect 0.10.1 for the correction", "known_error": "Where two crystals' limits differed by 0.75 eV or more, the one with the lower value had reached the higher measured carrier density in 26 of 26 p-type pairs, mostly against three oxides, and 36 of 47 n-type ones, and in wide gaps the limits can be too hopeful by 0.7 eV or more."}, "notes": ["The limits are from vacancies of Zn, Ge, Si and N; the vacancy of a whole SiN₄ ion; interstitial Zn, Ge, Si and N; the antisites N on Zn, N on Si, N on Ge, Zn on N, Si on N, Si on Zn, Ge on N, Ge on Zn, Zn on Si, Zn on Ge and Ge on Si. Net charges are in brackets, with any spin. With its electrons paired, each is taken at its usual charges, or, if it has none, at growing charges of both signs, up to one that is too great for it, and beyond 4 only as far as its ions' full charges lead. Unpaired electrons are tried where one of those states has a level for them. A listed state needn't be the defect's stable one anywhere in the gap, and at a high charge may include carriers that the host traps beside it. No molecular ion was calculated as an interstitial. The supercell has 80 atoms, and its images lie 9.6 Å apart. There, at one mean-value k-point, away from Γ, VASP relaxed 172 defect structures with PBEsol, and then, with r²SCAN, each defect's best at each charge that it held. A relaxation stops, often at its first step in the second functional, once it is predicted to gain under 4 meV more in the first or 8 meV in the second, and that gain is counted. One that runs out of steps may have up to 50 meV left. The size correction (after Kumagai and Oba) uses a static permittivity of 9.5 to 9.8 by axis.", "A limit is the Fermi level at which the first of these native defects costs nothing, and says nothing of whether a dopant dissolves or is shallow.", "The remaining notes are on the crystal's structure and ground state.", "The gap in r²SCAN is typically 20 to 30% too narrow, by our tests."], "caution": "Some of these results are doubtful; see the notes after them.", "values": {"host_band_gap_eV": 4.0, "p_type_limit_above_valence_band_eV": 1.44, "n_type_limit_below_conduction_band_eV": 0.46, "growth_for_these_limits": "the one that needs the least gas"}, "structure": {"cell": {"a": 4.496, "c": 8.515}, "sites": [["Zn", "2a", 0, 0, 0], ["Zn", "2c", 0, 0.5, 0.25], ["Ge", "2b", 0, 0, 0.5], ["Si", "2d", 0, 0.5, 0.75], ["N", "8g", 0.2059, 0.2607, 0.6299]], "relaxed_in": "r²SCAN", "starting_structure": "a calculated one from the Open Quantum Materials Database"}, "ground_state": {"method": "r²SCAN", "program": "our DFT code", "energy_above_hull_meV_per_atom": 9, "magnetic_order": "none"}, "notes_on_the_results": {"notes": ["Aligned by the mean electrostatic potential, HSE06's valence-band top lies 0.70 eV below r²SCAN's, and its conduction-band bottom 0.25 eV above r²SCAN's, whose gap is 3.05 eV with the supercell's settings. The chemical potentials are bounded by the crystal's competing phases, calculated in our DFT code with r²SCAN at 0 K, and by N₂ at 1000 K and 1 bar, with free energies from CODATA and the NIST-JANAF tables. Any lower form of its own formula is ignored. These energies put the crystal 9 meV per atom above its competing phases of other formulas, which is within the functional's error, so it is taken as level with them, which narrows the chemical potentials' range or fixes them.", "p-type limit: 1.44 eV, counted from the valence-band top into the gap. With the Fermi level there, Ge on Zn (2+) costs nothing. This is with chemical potentials, counted from the elements at 0 K, of 0.00 eV for Zn, 0.00 eV for Ge, −2.52 eV for Si and −0.67 eV for N, in equilibrium with elemental Ge, elemental Zn, solid ZnGeN₂ from the Materials Project and solid ZnSiN₂ from the Materials Project. By these energies the crystal can't form from N₂ at 1000 K and 1 bar (−1.03 eV for N), so the growth that needs the least of that gas is taken, whether or not it is the best. For p-type doping it is usually the worst.", "In that growth, with the Fermi level at the valence-band top, the formation energies, in the order in which the donors would pin it, are −2.89 eV for Ge on Zn (2+), −2.49 eV for Si on Zn (2+), −0.84 eV for the N vacancy (3+), −0.25 eV for the N vacancy (2+, spin 1/2), 0.02 eV for Zn on N (3+), 0.07 eV for interstitial Zn (2+), 0.17 eV for interstitial Si (4+), 1.34 eV for the SiN₄ vacancy (7+, spin 1/2), 1.03 eV for Ge on N (5+), 0.82 eV for interstitial Ge (4+), 1.06 eV for Zn on N (4+, spin 1/2), 2.22 eV for the SiN₄ vacancy (8+), 0.38 eV for the N vacancy (+), 2.11 eV for Si on N (5+), 1.84 eV for Ge on N (4+, spin 1/2), 2.35 eV for Zn on N (5+), 1.87 eV for interstitial Ge (3+, spin 1/2), 0.64 eV for Ge on Zn (+, spin 1/2), 2.74 eV for Si on N (4+, spin 1/2), 2.14 eV for Ge on N (3+), 2.30 eV for interstitial Si (3+, spin 1/2), 2.33 eV for interstitial N (3+), 1.75 eV for Zn on N (2+, spin 1/2), 2.29 eV for interstitial N (2+, spin 1/2), 2.61 eV for Ge on N (2+, spin 1/2), 3.93 eV for Si on N (3+), 3.41 eV for interstitial Ge (2+), 5.18 eV for N on Zn (3+), 6.38 eV for N on Si (3+), 4.73 eV for N on Si (2+, spin 1/2), 4.83 eV for N on Zn (2+, spin 1/2), 5.21 eV for Si on N (2+, spin 1/2), 3.33 eV for interstitial N (+, spin 1), 3.71 eV for Ge on N (+, spin 1), 3.76 eV for Zn on N (+), 3.99 eV for interstitial Zn (+, spin 1/2), 5.52 eV for N on Si (+), 5.86 eV for N on Zn (+), 5.97 eV for interstitial Ge (+, spin 1/2), 6.14 eV for N on Ge (+) and 6.17 eV for Si on N (+, spin 1). Where a defect costs more at a greater charge, by these energies it never takes that charge with the Fermi level in the gap. Ge on Zn (2+) has 4 N at 1.90 Å, where Zn had 4 N at 2.03 Å.", "n-type limit: 0.46 eV, counted from the conduction-band bottom into the gap. With the Fermi level there, Zn on Ge (2−) costs nothing. This is in the same growth.", "In that growth, with the Fermi level at the conduction-band bottom, the formation energies, in the order in which the acceptors would pin it, are −0.93 eV for Zn on Ge (2−), −0.40 eV for Zn on Si (2−), 0.34 eV for the Zn vacancy (2−), 3.44 eV for the Ge vacancy (4−), 4.19 eV for the Si vacancy (4−), 1.21 eV for Zn on Ge (−, spin 1/2), 3.87 eV for the Ge vacancy (3−, spin 1/2), 4.46 eV for the Si vacancy (3−, spin 1/2), 1.60 eV for Zn on Si (−, spin 1/2), 4.84 eV for the N vacancy (3−), 3.77 eV for the N vacancy (2−, spin 1/2), 5.93 eV for interstitial N (3−), 6.13 eV for N on Zn (3−), 7.54 eV for N on Ge (3−), 7.62 eV for N on Si (3−), 2.59 eV for the Zn vacancy (−, spin 1/2), 7.96 eV for Zn on N (3−), 5.64 eV for interstitial N (2−, spin 1/2), 5.73 eV for N on Zn (2−, spin 1/2), 3.08 eV for the N vacancy (−), 6.61 eV for N on Ge (2−, spin 1/2), 6.97 eV for Zn on N (2−, spin 1/2), 7.13 eV for N on Si (2−, spin 1/2), 4.40 eV for Ge on N (−), 4.77 eV for interstitial N (−), 6.32 eV for N on Zn (−), 6.55 eV for Zn on N (−, spin 1), 6.66 eV for Si on N (−), 7.23 eV for N on Si (−) and 7.44 eV for N on Ge (−). Where a defect costs more at a greater charge, by these energies it never takes that charge with the Fermi level in the gap. Zn on Ge (2−) has 4 N at 1.99 Å, where Ge had 4 N at 1.86 Å.", "HSE06 often falls short in a gap this wide. DD-RSH-CAM, a hybrid whose exact exchange follows the crystal's screening in r²SCAN, puts the band edges 4.6 eV apart, by our DFT code and without spin–orbit coupling. With its edges in place of HSE06's, the same defects would give a p-type limit of 1.93 eV and an n-type limit of 0.56 eV. In our tests on four oxides and nitrides, published n-type limits lay within about 0.2 eV of DD-RSH-CAM's, and three p-type ones between the two hybrids'.", "N on Ge (3+), N on Ge (2+), Si on N (7+), Si on N (6+), Ge on N (7+) and Ge on N (6+) are left out, since each doesn't hold that charge here, and takes electrons from the valence band or from distant atoms. N on Zn (5−), N on Zn (4−), N on Si (5−), N on Si (4−), N on Ge (5−), N on Ge (4−), Si on N (3−), Si on N (2−), Ge on N (3−), Ge on N (2−), Ge on Si (2−) and Ge on Si (−) are left out, since each doesn't hold that charge here, and gives electrons to the conduction band or to distant atoms. Whether a defect holds a charge was tested only in PBEsol or r²SCAN, so a state that is left out might be held with the Fermi level between r²SCAN's band edge and HSE06's. A hole or an electron in a wide orbital that is made of a band's own states is taken to move with that band's edge from r²SCAN to HSE06. The formation energies above include that change, which is 0.25 eV for interstitial Zn (+, spin 1/2), 1.41 eV for N on Si (3+), 1.41 eV for Zn on N (5+) and 0.70 eV for Zn on N (4+, spin 1/2).", "Another form of this crystal is 4 meV per atom lower, so this one may be unstable to a distortion that this supercell can't hold."]}, "run_times": {"this_property": ["Our DFT code, r²SCAN single point (8 atoms, 5×5×5 k-mesh): 5 s on 4 vCPUs (AMD EPYC).", "Our DFT code, HSE06 single point with band energies (8 atoms, 75 k-points, bands at 3 k-points): 25 s on 16 vCPUs (AMD EPYC).", "Our DFT code, r²SCAN single point with band energies (8 atoms, 245 k-points, bands at 4 k-points): 7 s on 4 vCPUs (AMD EPYC).", "Our DFT code, r²SCAN DFPT Γ-point phonons, permittivity and Born charges with their ground state (8 atoms, 5×5×5 k-mesh, further k-points of its own for the field's response): 21 s on 16 vCPUs (Intel Xeon).", "pydefect, finite-size charge corrections, 251 runs: 2 to 4 s each on 4 vCPUs, summing to 11 min.", "Our DFT code, r²SCAN DFPT permittivity and Born charges with their ground state (8 atoms, 5×5×5 k-mesh, further k-points of its own for the field's response): 27 s on 4 vCPUs (AMD EPYC).", "Our DFT code, RPA@r²SCAN dielectric matrix at one q-point with its ground state (8 atoms, 9 k-points, 772 empty bands, 150 eV screening cutoff): 15 s on 4 vCPUs (AMD EPYC).", "Our DFT code, DD-RSH-CAM single point (8 atoms, 75 k-points): 12 s on 16 vCPUs (AMD EPYC).", "Our DFT code, DD-RSH-CAM's screened stand-in single point with band energies (8 atoms, 75 k-points, bands at 3 k-points): 29 s on 16 vCPUs (AMD EPYC).", "Its runs, timed or not, include those on the perfect crystal, and any on an element, but not those behind its hull of competing phases."]}}